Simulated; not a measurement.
{"formula": "Rb3HgCl5", "space_group": "I4/mcm", "property": "Bader charges", "method": {"name": "r²SCAN+rVV10, with Bader's analysis of the density", "program": "our DFT code", "known_error": "In our tests on over 100 crystals, our DFT code's and VASP's mean charges of an element differed by 0.01 e in the median, and by about 0.3 e at most, in perchlorates, where our DFT code's match a calculation with all the electrons."}, "notes": ["Sites are numbered by element in the order of the structure's list, and are given only where an element's atoms differ by 0.05 e or more.", "A Bader charge is not an oxidation state: in a salt it's usually smaller, and in an alloy it also counts how the atoms share the space.", "Our own script averages the atoms' charges, and gives any maximum of the density on a bond between two like atoms of a non-metal or metalloid to those atoms.", "The values leave out spin–orbit coupling.", "The remaining notes are on the crystal's structure and ground state.", "The gap of a halide in r²SCAN+rVV10 is typically 25 to 35% too narrow, by our tests."], "values": {"mean_charges_e": {"Rb": 0.87, "Hg": 0.85, "Cl": -0.69}, "charges_of_unlike_sites_e": {"Cl1": -0.85, "Cl2": -0.65}, "mean_basin_volumes_Å3": {"Rb": 27.4, "Hg": 23.9, "Cl": 33.9}}, "structure": {"cell": {"a": 8.563, "c": 15.047}, "sites": [["Rb", "4a", 0, 0, 0.25], ["Rb", "8h", 0.1526, 0.6526, 0], ["Hg", "4b", 0, 0.5, 0.25], ["Cl", "4c", 0, 0, 0], ["Cl", "16l", 0.1604, 0.6604, 0.3535]], "relaxed_in": "r²SCAN+rVV10", "starting_structure": "a calculated one from the Alexandria database"}, "ground_state": {"method": "r²SCAN+rVV10", "program": "our DFT code", "energy_above_hull_meV_per_atom": 28, "magnetic_order": "none"}, "run_times": {"this_property": ["Our DFT code, r²SCAN+rVV10 single point with Bader charges (18 atoms, 75 k-points): 25 s on 4 vCPUs (AMD EPYC)."]}}